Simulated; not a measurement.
{"material": "P6₃/mmc Ho(0001) on Pm-3n Mo₃Ga(111)", "family": "joints between two conductors", "design": {"substrate": "Mo3Ga", "film": "Ho", "fit": 1}, "method": "One abrupt interface between two stoichiometric slabs in vacuum, at 0 K, with the film strained to the substrate. Indices are on the axes of each space group's standard setting. Each crystal was relaxed beforehand in r²SCAN+rVV10 in VASP. The learned potential PET-MAD ranked its faces and endings, and with D3 chose the arrangement, and but for magnetic metals and some other magnets set the film's thinning and inner displacements and each slab's far face, which DFT holds as they are. r²SCAN+rVV10 in our DFT code (PAW, 480 eV, dipole correction) relaxed up to 6 Å on each side of the interface, and the same atoms of each slab alone, for up to three pairs of endings. The values are those of the pair with the highest work of separation less the cost of its two cuts, which is the potential's less what the bare slabs gain in DFT.", "check_against_measurements": {"summary": "The works were compared with published values for 30 pairs. The 6 pairs of solid elements, whose values rest on estimated surface energies, were 0.27 J/m² off (root mean square), but the 24 of a metal on a carbide, nitride or boride, mostly measured as liquid drops and then raised by 28% (the median by which the solid metals' calculated surface energies exceed their liquids' measured surface tensions), were 1.3 J/m² too high on average, and their differences hardly beat predicting none (1.15 against 1.26 J/m²). The work functions of 41 faces, nearly all of elements, were 0.31 eV off, and 0.11 eV too low on average. Works between other compounds, and the distance, are unchecked. About a fifth of the library was added after this comparison: most of its magnets, ordered alloys and semimetals, every crystal of over 24 atoms, and those with Pr, Nd or a noble gas.", "properties": {"work of separation": {"bar": "missed, with an error in a change of 1.18 J/m², against a bar of 0.45 and 1.44 for predicting no change", "least_change_taken_as_resolved": "1.45 J/m²"}, "contact potential": {"bar": "missed, with an error in a change of 0.41 eV, against a bar of 0.30 and 0.82 for predicting no change", "least_change_taken_as_resolved": "0.45 eV"}}}, "known_limit": "Where our DFT code holds a lanthanide's 4f shell in the core, it uses pslibrary's PAW files with an added f projector. That projector was set by agreement with VASP, so a repeat in VASP isn't wholly independent.", "warnings": ["The 4f electrons of Ho are held in the core, as for a trivalent atom, by pslibrary's PAW files with an added f projector that was set by agreement with VASP.", "Nothing tests how far the two crystals would react in time, or whether this interface could be grown. Other faces, endings or oxygen contents can give very different values."], "substrate": {"formula": "Mo3Ga", "space_group": "Pm-3n", "lattice_lengths_A": [4.935, 4.935, 4.935], "face": "(111)", "cells_in_the_ending": 1, "outer_planes_before_relaxing": "Mo₃, Ga at 0.7 Å, Mo₃ at 1.4 Å, Ga at 2.1 Å", "on_the_relaxed_bare_face": "each element's outermost atom lies at a depth of 0.0 Å for Mo and 0.5 Å for Ga", "bare_work_function_eV": 4.05}, "film": {"formula": "Ho", "space_group": "P6_3/mmc", "lattice_lengths_A": [3.595, 3.595, 5.544], "face": "(0001)", "cells_in_the_ending": 1, "outer_planes_before_relaxing": "Ho, Ho at 2.8 Å", "note": "The lattice lengths are the unstrained crystal's, and the bare levels the strained film's.", "bare_work_function_eV": 3.46}, "fit": "4 cells of Ho(0001) on 1 of Mo₃Ga(111), with [1-210] along [10-1], in 42.2 Å² and 56 atoms; the film is strained by −2.9% and −2.9% in the plane and +2.5% along its normal", "values": {"work_of_separation_J_per_m2": 3.81, "shortest_distance_across_A": 2.92, "contact_potential_eV": -0.59}, "standard_errors": {"work_of_separation_J_per_m2": 0.02, "contact_potential_eV": 0.15, "shortest_distance_across_A": 0.09}, "definitions": {"work_of_separation_J_per_m2": "The energy to part the interface into two relaxed slabs, with the film still strained.", "shortest_distance_across_A": "The shortest distance between an atom of the substrate and one of the film.", "contact_potential_eV": "The film's work function less the substrate's, on the bare faces that join.", "standard_errors": "Rough allowances for tied endings, a field in a slab, charge in r²SCAN's bands or a semimetal's gap on the k-mesh. They aren't statistical, and leave out the method's own error."}, "search": ["the learned potential PET-MAD, with D3's dispersion, relaxed 32 placings of 2 pairs of endings, and has a work of separation of 3.80 J/m² for this one", "Mo₃Ga ends, before relaxing and in one cell of its face, in Mo₃, Ga at 0.7 Å, Mo₃ at 1.4 Å, Ga at 2.1 Å", "Ho ends, before relaxing and in one cell of its face, in Ho, Ho at 2.8 Å", "the potential has no spin, and was given Y in place of Ho"], "other_endings": ["in the same DFT with Mo₃Ga ending in Ga, Mo₃ at 0.7 Å, Ga at 1.4 Å, Mo₃ at 2.1 Å, which ranks 0.04 J/m² behind: contact potential −0.89 eV and work of separation 3.78 J/m², with a bare work function of 4.35 eV for Mo₃Ga and Ho–Ga nearest across (its joined cell's furthest atom, of Ho, moved 0.41 Å)", "another pair of endings ties with the first, in this ranking or in the potential's alone, so its values could have come first"], "bonding": "shortest distance across 2.92 Å (Ho–Mo, the film's atom first); contacts within 1.17 times their covalent radii and 0.7 Å of both atoms' shortest: Ho–Mo 35.6 per nm² at 2.92–3.44 Å, Ho–Ga 7.1 per nm² at 3.11–3.13 Å", "structure": {"cell_A": [[6.979, 0.0, 0.0], [-3.49, 6.044, 0.0], [0.0, 0.0, 40.32]], "symbols": "Ga Mo Mo Mo Ga Mo Mo Mo Ga Mo Mo Mo Ga Mo Mo Mo Ga Mo Mo Mo Ga Mo Mo Mo Ga Mo Mo Mo Ga Mo Mo Mo Ga Mo Mo Mo Ho Ho Ho Ho Ho Ho Ho Ho Ho Ho Ho Ho Ho Ho Ho Ho Ho Ho Ho Ho", "substrate_atoms": 36, "positions_from_the_learned_potential_A": [[0.0, 0.0, 7.31], [4.41, 3.4, 8.09], [1.83, 2.12, 8.1], [4.23, 0.52, 8.1], [-0.0, 4.03, 8.67], [2.69, 4.47, 9.34], [1.77, 0.09, 9.34], [6.02, 1.49, 9.34], [3.49, 2.02, 10.21], [0.87, 5.53, 10.79], [-1.73, 4.03, 10.79], [0.86, 2.53, 10.79], [0.0, 0.0, 11.48], [2.61, 0.48, 12.22], [5.26, 2.02, 12.22], [2.6, 3.54, 12.22], [0.0, 4.03, 12.93], [0.87, 1.51, 13.64], [5.23, -0.0, 13.64], [4.36, 4.53, 13.64], [3.49, 2.02, 14.33], [-0.88, 2.5, 15.05], [1.77, 4.03, 15.05], [-0.88, 5.56, 15.05], [0.0, 0.0, 15.77], [4.34, 3.51, 16.5], [1.77, 2.0, 16.5], [4.36, 0.53, 16.5], [-0.0, 4.03, 17.05], [2.6, 4.56, 17.91], [-1.76, 6.02, 17.91], [-0.84, 1.51, 17.92], [3.49, 2.02, 18.71], [0.68, 5.53, 19.13], [-1.63, 3.87, 19.14], [0.95, 2.7, 19.14], [5.23, 1.01, 33.01], [5.22, 3.03, 30.18], [5.22, 1.02, 27.24], [5.16, 3.06, 24.37], [5.38, 1.3, 21.11], [-0.0, 4.04, 33.01], [3.48, 0.01, 30.18], [-0.02, 4.04, 27.24], [3.52, 0.06, 24.36], [-0.02, 4.06, 21.67], [1.74, 1.01, 33.01], [1.73, 3.03, 30.18], [1.73, 1.02, 27.24], [1.74, 2.97, 24.35], [1.9, 0.76, 21.09], [3.48, 4.04, 33.01], [6.97, 0.01, 30.18], [3.47, 4.04, 27.24], [6.96, 0.01, 24.22], [3.16, 4.04, 21.09]], "relaxed_positions_A": [[0.0, 0.0, 7.31], [4.41, 3.4, 8.09], [1.83, 2.12, 8.1], [4.23, 0.52, 8.1], [-0.0, 4.03, 8.67], [2.69, 4.47, 9.34], [1.77, 0.09, 9.34], [6.02, 1.49, 9.34], [3.49, 2.02, 10.21], [0.87, 5.53, 10.79], [-1.73, 4.03, 10.79], [0.86, 2.53, 10.79], [0.0, 0.0, 11.48], [2.61, 0.48, 12.22], [5.26, 2.02, 12.22], [2.6, 3.54, 12.22], [0.0, 4.03, 12.93], [0.87, 1.51, 13.64], [5.23, 0.0, 13.64], [4.36, 4.53, 13.64], [3.49, 2.01, 14.33], [-0.89, 2.51, 15.05], [1.76, 4.02, 15.05], [-0.88, 5.56, 15.05], [-0.0, 0.0, 15.77], [4.33, 3.51, 16.5], [1.78, 2.0, 16.5], [4.36, 0.55, 16.5], [-0.0, 4.03, 17.05], [2.6, 4.6, 17.94], [-1.8, 6.0, 17.93], [-0.81, 1.5, 17.94], [3.5, 2.02, 18.72], [0.65, 5.48, 19.21], [-1.58, 3.88, 19.21], [0.94, 2.73, 19.21], [5.24, 0.99, 32.74], [5.23, 3.01, 29.92], [5.23, 1.0, 26.97], [5.16, 3.04, 24.23], [5.41, 1.3, 21.07], [0.0, 4.02, 32.74], [3.48, -0.01, 29.92], [-0.01, 4.02, 26.97], [3.54, 0.05, 24.23], [0.0, 4.03, 21.76], [1.75, 0.99, 32.74], [1.74, 3.01, 29.92], [1.74, 1.0, 26.97], [1.75, 2.94, 24.24], [1.92, 0.7, 21.07], [3.49, 4.02, 32.74], [6.97, -0.01, 29.92], [3.48, 4.02, 26.97], [6.97, -0.0, 24.11], [3.14, 4.02, 21.07]], "largest_force_eV_per_A": 0.052}, "run_times": ["structure search with the learned potential PET-MAD and D3 (56 atoms): 113 s on 16 vCPUs (AMD EPYC).", "r²SCAN+rVV10 relaxation of a slab in our DFT code, 5 runs (20 to 56 atoms): 61 to 394 s each on 16 vCPUs (AMD EPYC, Intel Xeon).", "r²SCAN+rVV10 single point of a slab in our DFT code, 5 runs (20 to 56 atoms): 22 to 201 s each on 16 vCPUs (Intel Xeon)."]}